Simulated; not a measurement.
{"formula": "LaNiPdSnSb", "space_group": "P4/nmm", "property": "band gap", "method": {"name": "HSE06, without phonons or spin–orbit coupling, but for the values that name the coupling", "program": "dft", "known_error": "In our tests HSE06 closed several narrow gaps, of up to 0.3 eV, and an optical one of 0.75 eV. A zero can also be false where the real crystal has a lower symmetry."}, "structure": {"origin_choice": 2, "cell": {"a": 4.45, "c": 10.837}, "sites": [["La", "2c", 0.25, 0.25, 0.2285], ["Ni", "2a", 0.75, 0.25, 0], ["Pd", "2c", 0.25, 0.25, 0.6416], ["Sn", "2b", 0.75, 0.25, 0.5], ["Sb", "2c", 0.25, 0.25, 0.8851]], "relaxed_in": "r²SCAN", "starting_structure": "a calculated one from the Open Quantum Materials Database"}, "values": {"band_gap_eV": 0.0, "band_gap_with_spin_orbit_eV": 0.0}, "ground_state": {"method": "r²SCAN", "program": "dft", "energy_above_hull_meV_per_atom": 21, "band_gap_eV": 0.0, "band_gap_with_spin_orbit_eV": 0.0, "magnetic_order": "none"}, "notes_on_the_results": {"notes": ["When HSE06 is made self-consistent with spin–orbit coupling, there is still no gap."]}, "run_times": {"this_property": ["HSE06 single point with band energies (10 atoms, 72 k-points, bands at 7 k-points): 44 s on 16 vCPUs (Intel Xeon).", "r²SCAN+SOC single point with band energies (10 atoms, 128 k-points, with a search for the band edges over many further k-points): 53 s on 16 vCPUs (Intel Xeon).", "HSE06+SOC single point with band energies (10 atoms, 72 k-points, bands at 3 k-points): 4.7 min on 32 vCPUs (Intel Xeon).", "Together these used 3.0 vCPU-hours."]}}